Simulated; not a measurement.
{"formula": "Fr2NiI5", "space_group": "I4mm", "property": "magnetic ordering temperature, exchange couplings and magnons", "method": {"name": "r²SCAN+U+rVV10 (U = 2.4 eV on Ni) fit to collinear orders' energies, with a classical Monte Carlo", "program": "The DFT code and UppASD 6.0.2", "known_error": "On oxides and fluorides with a U it was mostly too low, and came within a quarter of the measured ordering temperature for 7 of 9 in our first test but only 1 of 11 in a second, where it gave 0.1 to 2 times the measured one, and it was far too high for a ferromagnetic iodide."}, "notes": ["The couplings are from the energies of collinear orders, with the relaxed crystal held. 10 runs were made, in cells of up to 32 atoms. The k-meshes have 36 to 72 points.", "The Curie–Weiss temperature is much rougher than an ordering temperature, and can have the wrong sign where couplings compete.", "A coupling's neighbours are the number of such pairs that an atom of its first site has, on average.", "With the same couplings, quantum spins S would have mean-field and Curie–Weiss temperatures (S + 1)/S times as large as these classical ones.", "With a U the couplings and magnons may still be too strong. Classical spins order too low, which can hide that in the temperature.", "The values leave out spin–orbit coupling.", "The remaining notes are on the crystal's structure and ground state.", "Nearly all the compounds of Fr from which the hull is built are copies of like elements' compounds, so a missing competing phase is likelier than usual.", "In our tests on five chlorides and bromides, the gap in r²SCAN with a U was up to 1.5 eV too narrow.", "With spin–orbit coupling a gap in r²SCAN+U+rVV10 is usually too narrow, so it needn't be nearer the real one than the gap without.", "r²SCAN+U+rVV10 can choose the wrong magnetic order, or give one to a crystal that really has none."], "caution": "Some of these results are doubtful; see the notes after them.", "values": {"curie_temperature_K": 82, "mean_field_temperature_K": 104, "curie_weiss_temperature_K": 104, "model_keeps_the_order": true, "magnon_bandwidth_meV": 98, "spin_wave_stiffness_meV_Å2": 561, "exchange_stiffness_pJ_per_m": 0.62, "mean_spins_with_what_they_induce_μB": {"Ni": 1.0}, "chief_couplings": [{"pair": "Ni–Ni", "distance_Å": 7.94, "neighbours": 8, "J_meV": 3.06}, {"pair": "Ni–Ni", "distance_Å": 8.19, "neighbours": 4, "J_meV": 0.63}]}, "structure": {"cell": {"a": 8.192, "c": 10.856}, "sites": [["Fr", "4b", 0, 0.5, 0], ["Ni", "2a", 0, 0, 0.2109], ["I", "2a", 0, 0, 0.9649], ["I", "8c", 0.2249, 0.2249, 0.251]], "relaxed_in": "r²SCAN+U+rVV10 (U = 2.4 eV on Ni)", "starting_structure": "a guess, made by putting other elements into another crystal's structure, with its cell estimated from like compounds, by learned potentials and a fit to DFT's volumes"}, "ground_state": {"method": "r²SCAN+U+rVV10", "program": "dft", "energy_above_hull_meV_per_atom": 90, "magnetic_order": "ferromagnetic"}, "notes_on_the_results": {"notes": ["They are fitted to E = −Σ J e·e over pairs of unit vectors, so a positive J favours parallel spins. There are 2 couplings, out to 8.2 Å, which take in those of longer bonds. The fit misses the energies by 0.53 meV per spin, where those energies span 25 meV per spin. So large a misfit could hide weak couplings that matter, so the results are rough. In this method it is a metal, whose couplings can reach much further than these cells show, so the fit is rougher than an insulator's.", "All of one atom's couplings add up to: Ni +27.0 meV.", "In the model this order is stable against every small turn, so no spiral, canting or other order lies lower.", "Moments this small change their size as they turn, which the model leaves out, so the temperatures may be wrong by a factor of two or more.", "The magnons are from linear spin-wave theory without anisotropy. Their stiffness is the geometric mean of three principal values that run from 490 to 720 meV Å². The higher magnons would be broadened by the electrons' spin flips. The model holds these small moments at a fixed size, so its magnons may be far off."]}, "run_times": {"this_property": ["r²SCAN+U+rVV10 single point, 10 runs (spin-polarised): from 2.5 min (16 atoms, 72 k-points) to 27 min (32 atoms, 36 k-points) on 16 vCPUs (Intel Xeon), summing to 1.8 h.", "UppASD, classical Heisenberg Monte Carlo temperature scan with the model's ground state and spin waves (1 spin and 6 couplings per cell, supercells of some thousands of spins): 23 s on 16 vCPUs (AMD EPYC).", "Together these used 29 vCPU-hours."]}}